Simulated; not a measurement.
{"formula": "Sc3HfAl8", "space_group": "R3m", "property": "surface energy and work function", "of": {"face": "(1 0 -1 1)", "terminations": ["Sc, with 3 Al at 0.28 Å, Sc at 0.57 Å, Al at 1.42 Å and Hf at 2.27 Å beneath it as cut", "Al, with Sc at 0.85 Å, 3 Al at 1.13 Å and Hf at 1.42 Å beneath it as cut"]}, "method": {"name": "r²SCAN on a slab", "program": "dft", "known_error": "In our r²SCAN tests, work functions were 0.2 eV too low on average and up to 0.7 (37 faces of 16 crystals), and five elements' mean surface energies within 21% of measurement; compounds' are untested."}, "notes": ["The surface stress is rough: in our test on one face of a metal, it went from 0.8 to 1.9 N/m with the mesh and the thickness.", "The cut breaks 25.6 Sc–Al (3.11 to 3.15 Å), 14.9 Al–Al (2.64 to 2.67 Å), 6.4 Hf–Al (3.11 to 3.12 Å), 4.3 Sc–Sc (3.26 Å) and 2.1 Sc–Hf (3.25 Å) bonds per nm², for the two new faces together.", "The slab's two sides differ, so its energy and stress are their means, and any pair of numbers is in the order of the terminations.", "The slab is bare and stoichiometric. A learned potential (PET-OMat) chose its cut and starting positions, from which r²SCAN relaxed it, with its middle held. A reconstruction may have been missed, and no other thickness was tried.", "The values leave out spin–orbit coupling."], "values": {"mean_surface_energy_J_per_m2": 1.52, "work_function_eV": [3.77, 3.97], "mean_tensile_surface_stress_averaged_over_directions_N_per_m": 1.7, "outer_atoms_move_out_from_slab_middle_A": [{"Sc": -0.06}, {"Al": -0.17}]}, "structure": {"cell": {"a": 5.316, "c": 26.062}, "sites": [["Sc", "3a", 0, 0, 0], ["Sc", "3a", 0, 0, 0.125], ["Sc", "3a", 0, 0, 0.5007], ["Hf", "3a", 0, 0, 0.6252], ["Al", "3a", 0, 0, 0.3127], ["Al", "3a", 0, 0, 0.8127], ["Al", "9b", 0.1671, 0.8329, 0.3953], ["Al", "9b", 0.1665, 0.8335, 0.8969]], "relaxed_in": "r²SCAN", "starting_structure": "a calculated one from the Alexandria database", "slab": {"atoms": 36, "thickness_A": 13.6, "surface_cell": {"a": 5.32, "b": 9.21, "gamma": 106.8}}}, "ground_state": {"method": "r²SCAN", "program": "dft", "energy_above_hull_meV_per_atom": 2, "magnetic_order": "none"}, "notes_on_the_results": {"notes": ["Another cut of this face gives 1.55 J/m², as the mean of its two sides."]}, "run_times": {"this_property": ["The learned potential PET-OMat, first guess at the structure, which DFT may not use (12 atoms): 10 s on 4 vCPUs (AMD EPYC).", "The learned potential PET-OMat, screening and relaxations of candidate slabs, 3 runs (at most 112 atoms): from 77 s (1 face) to 4.6 min (12 faces) on 16 vCPUs (AMD EPYC), summing to 7.8 min.", "r²SCAN relaxation in a fixed cell, 5 runs (cell with vacuum): from 17 s (24 atoms, 49 k-points, 4 steps) to 3.2 min (72 atoms, 16 k-points, 6 steps) on 16 vCPUs (Intel Xeon), summing to 6.0 min.", "r²SCAN single point, 9 runs: from 19 s (24 atoms, 121 k-points, cell with vacuum) to 5.4 min (72 atoms, 36 k-points, cell with vacuum) on 16 vCPUs (Intel Xeon), summing to 15 min.", "Together these used 7.7 vCPU-hours.", "These runs were for 5 cuts of its faces together."]}}